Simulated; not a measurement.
{"material": "amorphous Al₀.₇Pr₀.₃O₁.₅ on 4H-SiC", "family": "amorphous insulators on GaN and silicon carbide", "design": {"channel": "4H-SiC", "host": "Al", "guest": "Pr", "share": 0.3, "nitrogen": 0}, "what": "one periodic stack of amorphous Al₀.₇Pr₀.₃O₁.₅ and 4H-SiC(0001), with two interfaces", "formula": "Al28Pr12C120H24O72Si120", "method": "Quenched from the melt with the learned potential PET-MAD, and partly relaxed in r²SCAN (our DFT code) with the channel's inner planes held. The barriers use this stack's line-up, HSE06 edges for the channel, and dielectric-dependent PBE0 edges for the vibrating glass. The channel is two mirrored halves, whose backs are capped with hydrogen and face each other across a gap.", "check_against_measurements": {"summary": "Barriers for holes were compared with 18 photoemission values from three groups, mostly of simple oxides on GaN. A change of insulator within one group's values was 0.63 eV off, against 1.03 eV for predicting no change, but among the metal oxides alone it was hardly better than predicting no change. Barriers for electrons failed the same check (1.6 eV off, no better than no change), and oxynitrides, the interface's own dipole and the other properties are unchecked.", "properties": {"barrier for holes": {"bar": "missed, with an error in a change of 0.63 eV, where 0.5 was allowed and predicting no change gives 1.03", "least_change_taken_as_resolved": "0.65 eV"}}, "failed": {"barrier for electrons": "an error in a change of 1.63 eV, against a bar of 0.50 and 1.60 for predicting no change"}}, "known_limit": "Against 12 measured cases on GaN and SiC, ten of this method's conduction edges were within about 0.8 eV, as often high as low. MgO's was about 3 eV too low, and that of an oxide of Al and Ti 1.5 eV too high. So a change in the barrier for electrons between insulators was no better than predicting none. Where our DFT code holds a lanthanide's 4f shell in the core, it uses pslibrary's PAW files with an added f projector. That projector was set by agreement with VASP, so a repeat in VASP isn't wholly independent.", "caveats": ["The learned potential treated Pr as La. DFT has Pr with its 4f shell in the core, so the edges leave out any 4f levels.", "By our own rule, a cell is partly crystallised if its cations' strongest Bragg peak is over half a perfect crystal's. Glassy ones have 0.15 to 0.4 of it, and some lie between.", "The hybrid's gaps of these glasses can miss those of real films by about 2 eV either way. Silica's is 9.9 eV against a measured 8.9 (Afanas'ev and Stesmans, 2000), and MgO's barriers on GaN are 2.3 eV for holes and 0.1 for electrons, against a measured 1.2 and 2.8 (Supardan and colleagues, 2019)."], "against_photoemission": "This very pair wasn't compared. In the check's Al₂O₃ on 4H-SiC, the insulator's conduction edge over the channel's valence edge is 0.82 eV below one group's measured value, and the barrier for holes is 0.71 eV above one group's measured value. This design may miss by another amount.", "quench_ps": 13.8, "partly_crystallised": false, "strongest_bragg_peak_of_the_cations": 0.154, "barriers_ev": {"electrons": 0.863, "holes": 2.398}, "r2scan_gap_at_one_k_point_ev": 3.037, "largest_force_left_ev_angstrom": 0.017, "structure_from_learned_potential": {"lattice_angstrom": [[9.228, 5.328, 0.0], [-9.228, 5.328, 0.0], [0.0, 0.0, 44.455]], "sites_fractional": [["Si", 0.0012, 0.4973, 0.6151], ["Si", 0.1717, 0.8299, 0.6184], ["Si", 0.9983, 0.9972, 0.6164], ["Si", 0.1652, 0.3338, 0.6154], ["Si", 0.3344, 0.6656, 0.6168], ["Si", 0.3298, 0.1661, 0.6166], ["Si", 0.5005, 0.5039, 0.6182], ["Si", 0.6668, 0.8317, 0.6178], ["Si", 0.4985, 0.0019, 0.6159], ["Si", 0.667, 0.3355, 0.6129], ["Si", 0.832, 0.6637, 0.6172], ["Si", 0.8316, 0.1644, 0.6154], ["C", 0.1688, 0.6657, 0.6023], ["C", 0.3316, 1.0, 0.6028], ["C", 0.1645, 0.1649, 0.6018], ["C", 0.3343, 0.5005, 0.6026], ["C", 0.5009, 0.8346, 0.6031], ["C", 0.4976, 0.3347, 0.6031], ["C", 0.6676, 0.6666, 0.6027], ["C", 0.832, 0.9973, 0.6028], ["C", 0.6658, 0.167, 0.6012], ["C", 0.8345, 0.501, 0.6015], ["C", 0.0017, 0.8303, 0.6044], ["C", 0.9978, 0.3301, 0.6013], ["Si", 0.1675, 0.6669, 0.5599], ["Si", 0.3325, 0.9997, 0.56], ["Si", 0.1662, 0.1661, 0.5597], ["Si", 0.3338, 0.5004, 0.56], ["Si", 0.5002, 0.8334, 0.5602], ["Si", 0.4989, 0.3338, 0.5599], ["Si", 0.6667, 0.6668, 0.5602], ["Si", 0.8329, 0.9992, 0.56], ["Si", 0.6665, 0.1665, 0.5591], ["Si", 0.8337, 0.5007, 0.5593], ["Si", 0.0004, 0.8326, 0.5606], ["Si", 0.9996, 0.3326, 0.5594], ["C", 0.1667, 0.5, 0.5458], ["C", 0.3333, 0.8333, 0.5458], ["C", 0.1667, 1.0, 0.5458], ["C", 0.3333, 0.3333, 0.5458], ["C", 0.5, 0.6667, 0.5458], ["C", 0.5, 0.1667, 0.5458], ["C", 0.6667, 0.5, 0.5458], ["C", 0.8333, 0.8333, 0.5458], ["C", 0.6667, 1.0, 0.5458], ["C", 0.8333, 0.3333, 0.5458], ["C", 0.0, 0.6667, 0.5458], ["C", 0.0, 0.1667, 0.5458], ["Si", 0.1667, 0.5, 0.5032], ["Si", 0.3333, 0.8333, 0.5032], ["Si", 0.1667, 1.0, 0.5032], ["Si", 0.3333, 0.3333, 0.5032], ["Si", 0.5, 0.6667, 0.5032], ["Si", 0.5, 0.1667, 0.5032], ["Si", 0.6667, 0.5, 0.5032], ["Si", 0.8333, 0.8333, 0.5032], ["Si", 0.6667, 1.0, 0.5032], ["Si", 0.8333, 0.3333, 0.5032], ["Si", 0.0, 0.6667, 0.5032], ["Si", 0.0, 0.1667, 0.5032], ["C", 0.1667, 0.6667, 0.489], ["C", 0.3333, 0.0, 0.489], ["C", 0.1667, 0.1667, 0.489], ["C", 0.3333, 0.5, 0.489], ["C", 0.5, 0.8333, 0.489], ["C", 0.5, 0.3333, 0.489], ["C", 0.6667, 0.6667, 0.489], ["C", 0.8333, 0.0, 0.489], ["C", 0.6667, 0.1667, 0.489], ["C", 0.8333, 0.5, 0.489], ["C", 0.0, 0.8333, 0.489], ["C", 0.0, 0.3333, 0.489], ["Si", 0.1667, 0.6667, 0.4465], ["Si", 0.3333, 0.0, 0.4465], ["Si", 0.1667, 0.1667, 0.4465], ["Si", 0.3333, 0.5, 0.4465], ["Si", 0.5, 0.8333, 0.4465], ["Si", 0.5, 0.3333, 0.4465], ["Si", 0.6667, 0.6667, 0.4465], ["Si", 0.8333, 0.0, 0.4465], ["Si", 0.6667, 0.1667, 0.4465], ["Si", 0.8333, 0.5, 0.4465], ["Si", 0.0, 0.8333, 0.4465], ["Si", 0.0, 0.3333, 0.4465], ["C", 1.0, 0.5, 0.4325], ["C", 0.1667, 0.8333, 0.4325], ["C", 0.0, 0.0, 0.4325], ["C", 0.1667, 0.3333, 0.4325], ["C", 0.3333, 0.6667, 0.4325], ["C", 0.3333, 0.1667, 0.4325], ["C", 0.5, 0.5, 0.4325], ["C", 0.6667, 0.8333, 0.4325], ["C", 0.5, 1.0, 0.4325], ["C", 0.6667, 0.3333, 0.4325], ["C", 0.8333, 0.6667, 0.4325], ["C", 0.8333, 0.1667, 0.4325], ["Si", 1.0, 0.5, 0.3899], ["Si", 0.1667, 0.8333, 0.3899], ["Si", 0.0, 0.0, 0.3899], ["Si", 0.1667, 0.3333, 0.3899], ["Si", 0.3333, 0.6667, 0.3899], ["Si", 0.3333, 0.1667, 0.3899], ["Si", 0.5, 0.5, 0.3899], ["Si", 0.6667, 0.8333, 0.3899], ["Si", 0.5, 1.0, 0.3899], ["Si", 0.6667, 0.3333, 0.3899], ["Si", 0.8333, 0.6667, 0.3899], ["Si", 0.8333, 0.1667, 0.3899], ["C", 0.1667, 0.6667, 0.3757], ["C", 0.3333, 0.0, 0.3757], ["C", 0.1667, 0.1667, 0.3757], ["C", 0.3333, 0.5, 0.3757], ["C", 0.5, 0.8333, 0.3757], ["C", 0.5, 0.3333, 0.3757], ["C", 0.6667, 0.6667, 0.3757], ["C", 0.8333, 0.0, 0.3757], ["C", 0.6667, 0.1667, 0.3757], ["C", 0.8333, 0.5, 0.3757], ["C", 0.0, 0.8333, 0.3757], ["C", 0.0, 0.3333, 0.3757], ["H", 0.1667, 0.6667, 0.3516], ["H", 0.3333, 0.0, 0.3516], ["H", 0.1667, 0.1667, 0.3516], ["H", 0.3333, 0.5, 0.3516], ["H", 0.5, 0.8333, 0.3516], ["H", 0.5, 0.3333, 0.3516], ["H", 0.6667, 0.6667, 0.3516], ["H", 0.8333, 0.0, 0.3516], ["H", 0.6667, 0.1667, 0.3516], ["H", 0.8333, 0.5, 0.3516], ["H", 0.0, 0.8333, 0.3516], ["H", 0.0, 0.3333, 0.3516], ["Si", 0.9951, 0.5004, 0.0016], ["Si", 0.1661, 0.8316, 0.9987], ["Si", 0.9968, 0.0048, 0.9996], ["Si", 0.1645, 0.3332, 0.999], ["Si", 0.3276, 0.6656, 0.9991], ["Si", 0.3342, 0.1708, 0.0001], ["Si", 0.5015, 0.5067, 0.9989], ["Si", 0.6642, 0.8335, 0.0004], ["Si", 0.4992, 0.0035, 0.9987], ["Si", 0.6702, 0.3368, 0.0004], ["Si", 0.8305, 0.6708, 0.0012], ["Si", 0.8316, 0.1661, 0.0015], ["C", 0.1637, 0.6662, 0.0144], ["C", 0.332, 0.0, 0.0131], ["C", 0.1651, 0.1678, 0.0141], ["C", 0.3322, 0.5012, 0.0132], ["C", 0.4967, 0.8341, 0.0126], ["C", 0.5029, 0.3386, 0.0131], ["C", 0.6654, 0.6699, 0.0149], ["C", 0.8303, 0.9999, 0.0148], ["C", 0.6651, 0.168, 0.0143], ["C", 0.8316, 0.5037, 0.015], ["C", 0.0009, 0.8373, 0.0128], ["C", 0.9977, 0.334, 0.0139], ["Si", 0.1664, 0.6668, 0.0568], ["Si", 0.333, 0.9997, 0.0562], ["Si", 0.1663, 0.1668, 0.0565], ["Si", 0.3332, 0.5001, 0.0561], ["Si", 0.4992, 0.8334, 0.0561], ["Si", 0.5006, 0.3346, 0.0562], ["Si", 0.6661, 0.6671, 0.057], ["Si", 0.8329, 0.9998, 0.057], ["Si", 0.6659, 0.1666, 0.0568], ["Si", 0.8328, 0.5005, 0.0572], ["Si", 0.0007, 0.8345, 0.0562], ["Si", 1.0, 0.3335, 0.0567], ["C", 0.1667, 0.5, 0.0707], ["C", 0.3333, 0.8333, 0.0707], ["C", 0.1667, 1.0, 0.0707], ["C", 0.3333, 0.3333, 0.0707], ["C", 0.5, 0.6667, 0.0707], ["C", 0.5, 0.1667, 0.0707], ["C", 0.6667, 0.5, 0.0707], ["C", 0.8333, 0.8333, 0.0707], ["C", 0.6667, 1.0, 0.0707], ["C", 0.8333, 0.3333, 0.0707], ["C", 0.0, 0.6667, 0.0707], ["C", 0.0, 0.1667, 0.0707], ["Si", 0.1667, 0.5, 0.1133], ["Si", 0.3333, 0.8333, 0.1133], ["Si", 0.1667, 1.0, 0.1133], ["Si", 0.3333, 0.3333, 0.1133], ["Si", 0.5, 0.6667, 0.1133], ["Si", 0.5, 0.1667, 0.1133], ["Si", 0.6667, 0.5, 0.1133], ["Si", 0.8333, 0.8333, 0.1133], ["Si", 0.6667, 1.0, 0.1133], ["Si", 0.8333, 0.3333, 0.1133], ["Si", 0.0, 0.6667, 0.1133], ["Si", 0.0, 0.1667, 0.1133], ["C", 0.1667, 0.6667, 0.1275], ["C", 0.3333, 0.0, 0.1275], ["C", 0.1667, 0.1667, 0.1275], ["C", 0.3333, 0.5, 0.1275], ["C", 0.5, 0.8333, 0.1275], ["C", 0.5, 0.3333, 0.1275], ["C", 0.6667, 0.6667, 0.1275], ["C", 0.8333, 0.0, 0.1275], ["C", 0.6667, 0.1667, 0.1275], ["C", 0.8333, 0.5, 0.1275], ["C", 0.0, 0.8333, 0.1275], ["C", 0.0, 0.3333, 0.1275], ["Si", 0.1667, 0.6667, 0.1699], ["Si", 0.3333, 0.0, 0.1699], ["Si", 0.1667, 0.1667, 0.1699], ["Si", 0.3333, 0.5, 0.1699], ["Si", 0.5, 0.8333, 0.1699], ["Si", 0.5, 0.3333, 0.1699], ["Si", 0.6667, 0.6667, 0.1699], ["Si", 0.8333, 0.0, 0.1699], ["Si", 0.6667, 0.1667, 0.1699], ["Si", 0.8333, 0.5, 0.1699], ["Si", 0.0, 0.8333, 0.1699], ["Si", 0.0, 0.3333, 0.1699], ["C", 1.0, 0.5, 0.184], ["C", 0.1667, 0.8333, 0.184], ["C", 0.0, 0.0, 0.184], ["C", 0.1667, 0.3333, 0.184], ["C", 0.3333, 0.6667, 0.184], ["C", 0.3333, 0.1667, 0.184], ["C", 0.5, 0.5, 0.184], ["C", 0.6667, 0.8333, 0.184], ["C", 0.5, 1.0, 0.184], ["C", 0.6667, 0.3333, 0.184], ["C", 0.8333, 0.6667, 0.184], ["C", 0.8333, 0.1667, 0.184], ["Si", 1.0, 0.5, 0.2266], ["Si", 0.1667, 0.8333, 0.2266], ["Si", 0.0, 0.0, 0.2266], ["Si", 0.1667, 0.3333, 0.2266], ["Si", 0.3333, 0.6667, 0.2266], ["Si", 0.3333, 0.1667, 0.2266], ["Si", 0.5, 0.5, 0.2266], ["Si", 0.6667, 0.8333, 0.2266], ["Si", 0.5, 1.0, 0.2266], ["Si", 0.6667, 0.3333, 0.2266], ["Si", 0.8333, 0.6667, 0.2266], ["Si", 0.8333, 0.1667, 0.2266], ["C", 0.1667, 0.6667, 0.2407], ["C", 0.3333, 0.0, 0.2407], ["C", 0.1667, 0.1667, 0.2407], ["C", 0.3333, 0.5, 0.2407], ["C", 0.5, 0.8333, 0.2407], ["C", 0.5, 0.3333, 0.2407], ["C", 0.6667, 0.6667, 0.2407], ["C", 0.8333, 0.0, 0.2407], ["C", 0.6667, 0.1667, 0.2407], ["C", 0.8333, 0.5, 0.2407], ["C", 0.0, 0.8333, 0.2407], ["C", 0.0, 0.3333, 0.2407], ["H", 0.1667, 0.6667, 0.2648], ["H", 0.3333, 0.0, 0.2648], ["H", 0.1667, 0.1667, 0.2648], ["H", 0.3333, 0.5, 0.2648], ["H", 0.5, 0.8333, 0.2648], ["H", 0.5, 0.3333, 0.2648], ["H", 0.6667, 0.6667, 0.2648], ["H", 0.8333, 0.0, 0.2648], ["H", 0.6667, 0.1667, 0.2648], ["H", 0.8333, 0.5, 0.2648], ["H", 0.0, 0.8333, 0.2648], ["H", 0.0, 0.3333, 0.2648], ["O", 0.8061, 0.154, 0.6522], ["O", 0.379, 0.8472, 0.7706], ["O", 0.7511, 0.6179, 0.7551], ["O", 0.0022, 0.4904, 0.6507], ["O", 0.6464, 0.2399, 0.909], ["O", 0.1598, 0.3302, 0.9629], ["Pr", 0.7507, 0.9902, 0.7004], ["Al", 0.9045, 0.9338, 0.8815], ["O", 0.8151, 0.1748, 0.8029], ["O", 0.6229, 0.0774, 0.8538], ["O", 0.5737, 0.3954, 0.8646], ["O", 0.9787, 0.0113, 0.9627], ["Al", 0.6734, 0.1672, 0.9444], ["O", 0.8487, 0.8373, 0.7111], ["O", 0.3059, 0.6632, 0.9621], ["O", 0.0139, 0.1726, 0.758], ["O", 0.0862, 0.4251, 0.802], ["Al", 0.6688, 0.6737, 0.9366], ["O", 0.9154, 0.7599, 0.8058], ["Al", 0.7445, 0.3537, 0.7268], ["Pr", 0.1853, 0.0344, 0.9299], ["O", 0.676, 0.8613, 0.7506], ["O", 0.5106, 0.5227, 0.655], ["Al", 0.1342, 0.6408, 0.9429], ["Pr", 0.0615, 0.9807, 0.7773], ["Al", 0.7692, 0.6021, 0.7926], ["O", 0.1, 0.6924, 0.85], ["Pr", 0.5438, 0.6547, 0.855], ["O", 0.6624, 0.821, 0.6548], ["O", 0.9659, 0.8107, 0.8709], ["Al", 0.7027, 0.7222, 0.7344], ["O", 0.0711, 0.0917, 0.8889], ["O", 0.165, 0.6385, 0.7023], ["O", 0.0785, 0.1513, 0.815], ["O", 0.7132, 0.0496, 0.9161], ["O", 0.3112, 0.1694, 0.6539], ["O", 0.6699, 0.1829, 0.7046], ["O", 0.2508, 0.8926, 0.8966], ["O", 0.493, 0.8189, 0.6966], ["Pr", 0.0238, 0.7774, 0.6975], ["Pr", 0.384, 0.913, 0.8335], ["Al", 0.7798, 0.3082, 0.7848], ["O", 0.1611, 0.1652, 0.7053], ["O", 0.2333, 0.4422, 0.7322], ["Pr", 0.2589, 0.2064, 0.8531], ["O", 0.1043, 0.7941, 0.7504], ["Al", 0.3222, 0.7931, 0.6826], ["O", 0.5307, 0.6647, 0.9098], ["O", 0.7893, 0.9363, 0.8535], ["O", 0.8149, 0.6615, 0.9641], ["O", 0.6851, 0.5179, 0.9196], ["Al", 0.7266, 0.4872, 0.676], ["Al", 0.079, 0.7446, 0.8878], ["O", 0.5153, 0.534, 0.9624], ["Al", 0.7239, 0.0236, 0.83], ["Al", 0.4562, 0.2381, 0.7738], ["O", 0.2071, 0.6005, 0.9099], ["Al", 0.4121, 0.5038, 0.7431], ["O", 0.7685, 0.4378, 0.8082], ["O", 0.7018, 0.3392, 0.963], ["O", 0.4582, 0.2367, 0.8129], ["O", 0.826, 0.6461, 0.6545], ["O", 0.9844, 0.6311, 0.9178], ["Al", 0.5248, 0.8081, 0.774], ["O", 0.193, 0.8234, 0.6549], ["Al", 0.8299, 0.5266, 0.9426], ["O", 0.9803, 0.2971, 0.7022], ["Pr", 0.11, 0.4736, 0.8576], ["O", 0.6688, 0.3339, 0.651], ["Pr", 0.4042, 0.1909, 0.7056], ["O", 0.817, 0.1486, 0.9641], ["O", 0.3396, 0.1778, 0.9642], ["O", 0.3144, 0.0744, 0.7591], ["Pr", 0.1549, 0.5777, 0.7602], ["O", 0.5385, 0.6103, 0.7134], ["Al", 0.7344, 0.1705, 0.885], ["O", 0.614, 0.5559, 0.8143], ["O", 0.3085, 0.4397, 0.8638], ["O", 0.4178, 0.6205, 0.7715], ["O", 0.8732, 0.497, 0.6994], ["O", 0.6723, 0.833, 0.9627], ["Al", 0.0236, 0.468, 0.6882], ["O", 0.5051, 0.0248, 0.6528], ["Al", 0.6644, 0.1763, 0.6658], ["Pr", 0.438, 0.8278, 0.9151], ["O", 0.1605, 0.3248, 0.6517], ["O", 0.6219, 0.2536, 0.7612], ["O", 0.5805, 0.8771, 0.8107], ["O", 0.8907, 0.4001, 0.7541], ["O", 0.0041, 0.0057, 0.6536], ["Al", 0.5654, 0.3501, 0.9021], ["O", 0.3744, 0.2599, 0.9058], ["O", 0.4192, 0.3492, 0.752], ["O", 0.3141, 0.9306, 0.7077], ["O", 0.617, 0.3987, 0.7068], ["O", 0.4051, 0.7596, 0.8631], ["Al", 0.604, 0.3947, 0.8276], ["O", 0.1669, 0.8149, 0.9615], ["O", 0.8171, 0.8579, 0.9163], ["O", 0.9822, 0.5096, 0.9642], ["O", 0.3483, 0.6698, 0.654], ["Al", 0.8157, 0.9896, 0.9425], ["Al", 0.0076, 0.2402, 0.7944], ["Al", 0.0325, 0.8018, 0.8352], ["O", 0.1854, 0.9595, 0.8229], ["Al", 0.5064, 0.6744, 0.676], ["O", 0.5153, 0.0205, 0.9613], ["Pr", 0.3155, 0.4416, 0.9252], ["Al", 0.2922, 0.9087, 0.7469], ["O", 0.9047, 0.2913, 0.873], ["Al", 0.0958, 0.2682, 0.7248], ["Al", 0.1491, 0.1696, 0.6663]]}, "structure_after_r2scan": {"lattice_angstrom": [[9.228, 5.328, 0.0], [-9.228, 5.328, 0.0], [0.0, 0.0, 44.455]], "sites_fractional": [["Si", 0.0025, 0.4964, 0.6155], ["Si", 0.1721, 0.8293, 0.6185], ["Si", 0.999, 0.9974, 0.6168], ["Si", 0.1667, 0.3339, 0.6156], ["Si", 0.3354, 0.6654, 0.6166], ["Si", 0.3316, 0.1655, 0.6167], ["Si", 0.5002, 0.5029, 0.6182], ["Si", 0.6684, 0.8307, 0.6176], ["Si", 0.4993, 0.0005, 0.6159], ["Si", 0.6682, 0.3342, 0.6134], ["Si", 0.8328, 0.6622, 0.6178], ["Si", 0.8329, 0.1631, 0.6154], ["C", 0.169, 0.665, 0.6024], ["C", 0.3325, 0.9992, 0.6029], ["C", 0.166, 0.1647, 0.602], ["C", 0.3344, 0.4999, 0.6024], ["C", 0.5022, 0.8341, 0.603], ["C", 0.4992, 0.3339, 0.6034], ["C", 0.6686, 0.6654, 0.6029], ["C", 0.8332, 0.9967, 0.6026], ["C", 0.6668, 0.1662, 0.6014], ["C", 0.8355, 0.4999, 0.6019], ["C", 0.0019, 0.8301, 0.6049], ["C", 0.9989, 0.3294, 0.6015], ["Si", 0.1674, 0.6666, 0.56], ["Si", 0.3326, 0.9995, 0.5601], ["Si", 0.1663, 0.1661, 0.5598], ["Si", 0.3337, 0.5002, 0.56], ["Si", 0.5004, 0.8334, 0.5602], ["Si", 0.4992, 0.3337, 0.5601], ["Si", 0.667, 0.6664, 0.5603], ["Si", 0.8332, 0.9991, 0.56], ["Si", 0.6666, 0.1663, 0.5593], ["Si", 0.8339, 0.5005, 0.5596], ["Si", 0.0004, 0.8325, 0.5608], ["Si", 0.9997, 0.3324, 0.5595], ["C", 0.1667, 0.5, 0.5458], ["C", 0.3333, 0.8333, 0.5458], ["C", 0.1667, 1.0, 0.5458], ["C", 0.3333, 0.3333, 0.5458], ["C", 0.5, 0.6667, 0.5458], ["C", 0.5, 0.1667, 0.5458], ["C", 0.6667, 0.5, 0.5458], ["C", 0.8333, 0.8333, 0.5458], ["C", 0.6667, 1.0, 0.5458], ["C", 0.8333, 0.3333, 0.5458], ["C", 0.0, 0.6667, 0.5458], ["C", 0.0, 0.1667, 0.5458], ["Si", 0.1667, 0.5, 0.5032], ["Si", 0.3333, 0.8333, 0.5032], ["Si", 0.1667, 1.0, 0.5032], ["Si", 0.3333, 0.3333, 0.5032], ["Si", 0.5, 0.6667, 0.5032], ["Si", 0.5, 0.1667, 0.5032], ["Si", 0.6667, 0.5, 0.5032], ["Si", 0.8333, 0.8333, 0.5032], ["Si", 0.6667, 1.0, 0.5032], ["Si", 0.8333, 0.3333, 0.5032], ["Si", 0.0, 0.6667, 0.5032], ["Si", 0.0, 0.1667, 0.5032], ["C", 0.1667, 0.6667, 0.489], ["C", 0.3333, 0.0, 0.489], ["C", 0.1667, 0.1667, 0.489], ["C", 0.3333, 0.5, 0.489], ["C", 0.5, 0.8333, 0.489], ["C", 0.5, 0.3333, 0.489], ["C", 0.6667, 0.6667, 0.489], ["C", 0.8333, 0.0, 0.489], ["C", 0.6667, 0.1667, 0.489], ["C", 0.8333, 0.5, 0.489], ["C", 0.0, 0.8333, 0.489], ["C", 0.0, 0.3333, 0.489], ["Si", 0.1667, 0.6667, 0.4465], ["Si", 0.3333, 0.0, 0.4465], ["Si", 0.1667, 0.1667, 0.4465], ["Si", 0.3333, 0.5, 0.4465], ["Si", 0.5, 0.8333, 0.4465], ["Si", 0.5, 0.3333, 0.4465], ["Si", 0.6667, 0.6667, 0.4465], ["Si", 0.8333, 0.0, 0.4465], ["Si", 0.6667, 0.1667, 0.4465], ["Si", 0.8333, 0.5, 0.4465], ["Si", 0.0, 0.8333, 0.4465], ["Si", 0.0, 0.3333, 0.4465], ["C", 1.0, 0.5, 0.4325], ["C", 0.1667, 0.8333, 0.4325], ["C", 0.0, 0.0, 0.4325], ["C", 0.1667, 0.3333, 0.4325], ["C", 0.3333, 0.6667, 0.4325], ["C", 0.3333, 0.1667, 0.4325], ["C", 0.5, 0.5, 0.4325], ["C", 0.6667, 0.8333, 0.4325], ["C", 0.5, 1.0, 0.4325], ["C", 0.6667, 0.3333, 0.4325], ["C", 0.8333, 0.6667, 0.4325], ["C", 0.8333, 0.1667, 0.4325], ["Si", 1.0, 0.5, 0.3899], ["Si", 0.1667, 0.8333, 0.3899], ["Si", 0.0, 0.0, 0.3899], ["Si", 0.1667, 0.3333, 0.3899], ["Si", 0.3333, 0.6667, 0.3899], ["Si", 0.3333, 0.1667, 0.3899], ["Si", 0.5, 0.5, 0.3899], ["Si", 0.6667, 0.8333, 0.3899], ["Si", 0.5, 1.0, 0.3899], ["Si", 0.6667, 0.3333, 0.3899], ["Si", 0.8333, 0.6667, 0.3899], ["Si", 0.8333, 0.1667, 0.3899], ["C", 0.1667, 0.6667, 0.3757], ["C", 0.3333, 0.0, 0.3757], ["C", 0.1667, 0.1667, 0.3757], ["C", 0.3333, 0.5, 0.3757], ["C", 0.5, 0.8333, 0.3757], ["C", 0.5, 0.3333, 0.3757], ["C", 0.6667, 0.6667, 0.3757], ["C", 0.8333, 0.0, 0.3757], ["C", 0.6667, 0.1667, 0.3757], ["C", 0.8333, 0.5, 0.3757], ["C", 0.0, 0.8333, 0.3757], ["C", 0.0, 0.3333, 0.3757], ["H", 0.1667, 0.6667, 0.3516], ["H", 0.3333, 0.0, 0.3516], ["H", 0.1667, 0.1667, 0.3516], ["H", 0.3333, 0.5, 0.3516], ["H", 0.5, 0.8333, 0.3516], ["H", 0.5, 0.3333, 0.3516], ["H", 0.6667, 0.6667, 0.3516], ["H", 0.8333, 0.0, 0.3516], ["H", 0.6667, 0.1667, 0.3516], ["H", 0.8333, 0.5, 0.3516], ["H", 0.0, 0.8333, 0.3516], ["H", 0.0, 0.3333, 0.3516], ["Si", 0.996, 0.4995, 0.0016], ["Si", 0.1659, 0.8308, 0.999], ["Si", 0.998, 0.004, 0.9996], ["Si", 0.1653, 0.333, 0.9988], ["Si", 0.3288, 0.6657, 0.9991], ["Si", 0.3341, 0.1694, 0.0001], ["Si", 0.5014, 0.505, 0.999], ["Si", 0.6654, 0.8325, 0.0004], ["Si", 0.4994, 0.0022, 0.9987], ["Si", 0.6704, 0.3354, 0.0003], ["Si", 0.8308, 0.6691, 0.0012], ["Si", 0.8324, 0.1652, 0.0014], ["C", 0.1644, 0.6655, 0.0145], ["C", 0.3325, 0.9991, 0.0133], ["C", 0.1656, 0.1675, 0.0141], ["C", 0.3327, 0.501, 0.0132], ["C", 0.4979, 0.8337, 0.0125], ["C", 0.5031, 0.3374, 0.0131], ["C", 0.6658, 0.6687, 0.0149], ["C", 0.8312, 0.9992, 0.0148], ["C", 0.6656, 0.1669, 0.0142], ["C", 0.832, 0.5025, 0.015], ["C", 0.0006, 0.836, 0.0129], ["C", 0.9982, 0.3333, 0.0139], ["Si", 0.1665, 0.6665, 0.0567], ["Si", 0.3331, 0.9994, 0.0561], ["Si", 0.1663, 0.1667, 0.0563], ["Si", 0.3332, 0.5, 0.056], ["Si", 0.4994, 0.8332, 0.056], ["Si", 0.5008, 0.3344, 0.0561], ["Si", 0.6662, 0.6668, 0.0569], ["Si", 0.833, 0.9996, 0.0569], ["Si", 0.666, 0.1665, 0.0567], ["Si", 0.8327, 0.5003, 0.0571], ["Si", 0.0006, 0.8342, 0.0561], ["Si", 0.9999, 0.3332, 0.0565], ["C", 0.1667, 0.5, 0.0707], ["C", 0.3333, 0.8333, 0.0707], ["C", 0.1667, 1.0, 0.0707], ["C", 0.3333, 0.3333, 0.0707], ["C", 0.5, 0.6667, 0.0707], ["C", 0.5, 0.1667, 0.0707], ["C", 0.6667, 0.5, 0.0707], ["C", 0.8333, 0.8333, 0.0707], ["C", 0.6667, 1.0, 0.0707], ["C", 0.8333, 0.3333, 0.0707], ["C", 0.0, 0.6667, 0.0707], ["C", 0.0, 0.1667, 0.0707], ["Si", 0.1667, 0.5, 0.1133], ["Si", 0.3333, 0.8333, 0.1133], ["Si", 0.1667, 1.0, 0.1133], ["Si", 0.3333, 0.3333, 0.1133], ["Si", 0.5, 0.6667, 0.1133], ["Si", 0.5, 0.1667, 0.1133], ["Si", 0.6667, 0.5, 0.1133], ["Si", 0.8333, 0.8333, 0.1133], ["Si", 0.6667, 1.0, 0.1133], ["Si", 0.8333, 0.3333, 0.1133], ["Si", 0.0, 0.6667, 0.1133], ["Si", 0.0, 0.1667, 0.1133], ["C", 0.1667, 0.6667, 0.1275], ["C", 0.3333, 0.0, 0.1275], ["C", 0.1667, 0.1667, 0.1275], ["C", 0.3333, 0.5, 0.1275], ["C", 0.5, 0.8333, 0.1275], ["C", 0.5, 0.3333, 0.1275], ["C", 0.6667, 0.6667, 0.1275], ["C", 0.8333, 0.0, 0.1275], ["C", 0.6667, 0.1667, 0.1275], ["C", 0.8333, 0.5, 0.1275], ["C", 0.0, 0.8333, 0.1275], ["C", 0.0, 0.3333, 0.1275], ["Si", 0.1667, 0.6667, 0.1699], ["Si", 0.3333, 0.0, 0.1699], ["Si", 0.1667, 0.1667, 0.1699], ["Si", 0.3333, 0.5, 0.1699], ["Si", 0.5, 0.8333, 0.1699], ["Si", 0.5, 0.3333, 0.1699], ["Si", 0.6667, 0.6667, 0.1699], ["Si", 0.8333, 0.0, 0.1699], ["Si", 0.6667, 0.1667, 0.1699], ["Si", 0.8333, 0.5, 0.1699], ["Si", 0.0, 0.8333, 0.1699], ["Si", 0.0, 0.3333, 0.1699], ["C", 1.0, 0.5, 0.184], ["C", 0.1667, 0.8333, 0.184], ["C", 0.0, 0.0, 0.184], ["C", 0.1667, 0.3333, 0.184], ["C", 0.3333, 0.6667, 0.184], ["C", 0.3333, 0.1667, 0.184], ["C", 0.5, 0.5, 0.184], ["C", 0.6667, 0.8333, 0.184], ["C", 0.5, 1.0, 0.184], ["C", 0.6667, 0.3333, 0.184], ["C", 0.8333, 0.6667, 0.184], ["C", 0.8333, 0.1667, 0.184], ["Si", 1.0, 0.5, 0.2266], ["Si", 0.1667, 0.8333, 0.2266], ["Si", 0.0, 0.0, 0.2266], ["Si", 0.1667, 0.3333, 0.2266], ["Si", 0.3333, 0.6667, 0.2266], ["Si", 0.3333, 0.1667, 0.2266], ["Si", 0.5, 0.5, 0.2266], ["Si", 0.6667, 0.8333, 0.2266], ["Si", 0.5, 1.0, 0.2266], ["Si", 0.6667, 0.3333, 0.2266], ["Si", 0.8333, 0.6667, 0.2266], ["Si", 0.8333, 0.1667, 0.2266], ["C", 0.1667, 0.6667, 0.2407], ["C", 0.3333, 0.0, 0.2407], ["C", 0.1667, 0.1667, 0.2407], ["C", 0.3333, 0.5, 0.2407], ["C", 0.5, 0.8333, 0.2407], ["C", 0.5, 0.3333, 0.2407], ["C", 0.6667, 0.6667, 0.2407], ["C", 0.8333, 0.0, 0.2407], ["C", 0.6667, 0.1667, 0.2407], ["C", 0.8333, 0.5, 0.2407], ["C", 0.0, 0.8333, 0.2407], ["C", 0.0, 0.3333, 0.2407], ["H", 0.1667, 0.6667, 0.2648], ["H", 0.3333, 0.0, 0.2648], ["H", 0.1667, 0.1667, 0.2648], ["H", 0.3333, 0.5, 0.2648], ["H", 0.5, 0.8333, 0.2648], ["H", 0.5, 0.3333, 0.2648], ["H", 0.6667, 0.6667, 0.2648], ["H", 0.8333, 0.0, 0.2648], ["H", 0.6667, 0.1667, 0.2648], ["H", 0.8333, 0.5, 0.2648], ["H", 0.0, 0.8333, 0.2648], ["H", 0.0, 0.3333, 0.2648], ["O", 0.808, 0.1499, 0.6522], ["O", 0.3844, 0.8435, 0.7711], ["O", 0.7486, 0.6188, 0.7574], ["O", 0.004, 0.488, 0.6512], ["O", 0.6464, 0.2339, 0.9092], ["O", 0.1608, 0.3321, 0.9628], ["Pr", 0.7612, 0.9865, 0.6983], ["Al", 0.9134, 0.9328, 0.8813], ["O", 0.8325, 0.1803, 0.8036], ["O", 0.6343, 0.0817, 0.8528], ["O", 0.5671, 0.3769, 0.8649], ["O", 0.9819, 0.0093, 0.9626], ["Al", 0.6752, 0.164, 0.9445], ["O", 0.8651, 0.84, 0.7121], ["O", 0.3087, 0.6659, 0.962], ["O", 0.035, 0.1765, 0.7596], ["O", 0.1013, 0.4318, 0.803], ["Al", 0.6717, 0.6711, 0.9374], ["O", 0.9354, 0.7681, 0.8055], ["Al", 0.7559, 0.3476, 0.7272], ["Pr", 0.1855, 0.0302, 0.9303], ["O", 0.6856, 0.8673, 0.7491], ["O", 0.5052, 0.5207, 0.6548], ["Al", 0.136, 0.6409, 0.9429], ["Pr", 0.085, 0.9903, 0.7787], ["Al", 0.782, 0.6102, 0.7943], ["O", 0.1144, 0.6951, 0.8504], ["Pr", 0.5514, 0.6589, 0.8574], ["O", 0.6671, 0.82, 0.6546], ["O", 0.977, 0.8108, 0.871], ["Al", 0.7151, 0.7272, 0.7345], ["O", 0.0801, 0.0894, 0.889], ["O", 0.1751, 0.6368, 0.7022], ["O", 0.0945, 0.1575, 0.8167], ["O", 0.7133, 0.0444, 0.916], ["O", 0.3144, 0.1683, 0.6541], ["O", 0.679, 0.1772, 0.7048], ["O", 0.2549, 0.8882, 0.9001], ["O", 0.4995, 0.8186, 0.6965], ["Pr", 0.0341, 0.7719, 0.6979], ["Pr", 0.4024, 0.9179, 0.8313], ["Al", 0.7956, 0.3133, 0.7857], ["O", 0.172, 0.1663, 0.7054], ["O", 0.2456, 0.4434, 0.7318], ["Pr", 0.2749, 0.211, 0.8543], ["O", 0.1152, 0.7936, 0.7505], ["Al", 0.331, 0.7953, 0.682], ["O", 0.5357, 0.6645, 0.9108], ["O", 0.7952, 0.933, 0.8537], ["O", 0.8145, 0.658, 0.964], ["O", 0.6864, 0.5144, 0.9194], ["Al", 0.7408, 0.4827, 0.6769], ["Al", 0.0878, 0.7424, 0.8882], ["O", 0.5147, 0.5316, 0.9624], ["Al", 0.7372, 0.0263, 0.8298], ["Al", 0.4708, 0.2427, 0.7732], ["O", 0.2085, 0.5976, 0.9099], ["Al", 0.4257, 0.5057, 0.7424], ["O", 0.7796, 0.4416, 0.8088], ["O", 0.7038, 0.3369, 0.963], ["O", 0.4665, 0.2453, 0.8121], ["O", 0.8288, 0.6419, 0.6552], ["O", 0.9863, 0.6292, 0.9177], ["Al", 0.5361, 0.8104, 0.773], ["O", 0.194, 0.8228, 0.6551], ["Al", 0.8324, 0.5242, 0.9424], ["O", 0.9895, 0.2923, 0.7027], ["Pr", 0.1181, 0.475, 0.8577], ["O", 0.6725, 0.3301, 0.6516], ["Pr", 0.4091, 0.1912, 0.7053], ["O", 0.8177, 0.1455, 0.9641], ["O", 0.3397, 0.1752, 0.9644], ["O", 0.3295, 0.0764, 0.7586], ["Pr", 0.1703, 0.5803, 0.7598], ["O", 0.5519, 0.6137, 0.713], ["Al", 0.7397, 0.1695, 0.8851], ["O", 0.6344, 0.5666, 0.8182], ["O", 0.3155, 0.443, 0.8654], ["O", 0.4307, 0.6223, 0.7708], ["O", 0.8866, 0.4957, 0.7003], ["O", 0.6761, 0.8312, 0.9627], ["Al", 0.035, 0.4641, 0.688], ["O", 0.5061, 0.0209, 0.6529], ["Al", 0.6663, 0.1708, 0.666], ["Pr", 0.4418, 0.8273, 0.9163], ["O", 0.1644, 0.3259, 0.652], ["O", 0.6365, 0.254, 0.7621], ["O", 0.5941, 0.8838, 0.8094], ["O", 0.9052, 0.4003, 0.7545], ["O", 0.0048, 0.0094, 0.654], ["Al", 0.5655, 0.3444, 0.9029], ["O", 0.3751, 0.2589, 0.907], ["O", 0.4279, 0.3473, 0.7505], ["O", 0.3194, 0.9309, 0.7072], ["O", 0.6299, 0.3947, 0.7074], ["O", 0.4171, 0.768, 0.8638], ["Al", 0.6144, 0.3974, 0.8284], ["O", 0.1645, 0.8138, 0.9619], ["O", 0.8233, 0.8567, 0.9161], ["O", 0.9845, 0.5095, 0.9643], ["O", 0.3519, 0.6722, 0.6537], ["Al", 0.8186, 0.9869, 0.9423], ["Al", 0.0252, 0.246, 0.7955], ["Al", 0.0491, 0.8064, 0.8357], ["O", 0.2045, 0.9653, 0.8243], ["Al", 0.5107, 0.6735, 0.6759], ["O", 0.5164, 0.0175, 0.9613], ["Pr", 0.3181, 0.4429, 0.9252], ["Al", 0.3022, 0.9085, 0.7465], ["O", 0.9123, 0.2923, 0.8747], ["Al", 0.1078, 0.2679, 0.7255], ["Al", 0.1538, 0.1709, 0.6665]]}, "definitions": "The barrier for holes is the channel's valence edge less the insulator's, and that for electrons is the insulator's conduction edge less the channel's. By our own rule, the glass's valence edge passes over one filled level for every 20 anions, which in oxides usually puts it 0.2 to 0.7 eV under the highest, and with nitrogen can put it further. Its conduction edge passes over up to as many empty levels that are spread over fewer than ten atoms.", "run_times": ["r²SCAN and HSE06 on the channel's crystal in our DFT code (8 atoms): 8 s on 16 vCPUs (Intel Xeon).", "melt, quench and vibrations of the glass with PET-MAD, 6 runs (110 atoms): 1,862 to 3,387 s each on 4 vCPUs (AMD EPYC).", "r²SCAN relaxation of the glass in our DFT code, 6 runs (110 atoms): 155 to 462 s each on 16 vCPUs (AMD EPYC, Intel Xeon).", "levels of the glass in our DFT code, once with HSE06 and twice with dielectric-dependent PBE0, 6 runs (110 atoms): 169 to 486 s each on 16 vCPUs (AMD EPYC, Intel Xeon).", "melt and quench of the insulator on the channel with PET-MAD, 10 runs (280 atoms): 655 to 1,604 s each on 16 vCPUs (AMD EPYC, Intel Xeon).", "r²SCAN relaxation of the stack in our DFT code, 10 runs (376 atoms): 203 to 529 s each on 16 vCPUs (Intel Xeon)."]}